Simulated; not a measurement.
{"formula": "Hf2Zr3Fe2", "space_group": "C2/m", "property": "altermagnetism and spin splitting", "method": {"name": "r²SCAN", "program": "dft", "known_error": "Its classing of a given order agreed with a second analysis for all 137 antiferromagnets in our tests, so it is as sure as the calculated order and structure."}, "notes": ["The values leave out spin–orbit coupling.", "The remaining notes are on the crystal's structure and ground state.", "r²SCAN puts the magnetic metals Cr, Fe and Co too low in energy beside many of their compounds, so one that has been made can seem unstable, most of all where that element is among its competing phases.", "r²SCAN can give a metal moments that are too large, or that the real one lacks, and can choose the wrong order."], "structure": {"cell": {"a": 10.977, "b": 3.282, "c": 8.351, "beta": 115.7}, "sites": [["Hf", "4i", 0.3354, 0, 0.1759], ["Zr", "2a", 0, 0, 0], ["Zr", "4i", 0.1124, 0, 0.4333], ["Fe", "4i", 0.3213, 0, 0.7589]], "relaxed_in": "r²SCAN", "starting_structure": "a calculated one from the Alexandria database"}, "values": {"is_altermagnet": false, "largest_spin_moment_within_a_sphere_μB": 1.31}, "ground_state": {"method": "r²SCAN", "program": "dft", "energy_above_hull_meV_per_atom": 126, "magnetic_order": "antiferromagnetic"}, "notes_on_the_results": {"notes": ["In the calculated order, spins are parallel out to 3.28 Å, and opposed in all of the Fe–Fe pairs at 4.24 Å and in all at 5.18 Å. The real crystal's pattern can be another.", "It isn't an altermagnet, since an inversion takes one spin's atoms to the other's, which makes the two spins' bands the same at every k-point. None of the orders that were searched is one."]}}